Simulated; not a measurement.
{"formula": "C16H20CuN4O6", "space_group": "P-1", "property": "magnetic ground state among collinear orders", "method": {"name": "r²SCAN+rVV10", "program": "dft", "known_error": "On insulators without a U in our tests, it told rightly whether a magnet has a net moment or is an antiferromagnet in 124 of 135, missed measured ordered moments by 0.4 μB on average, and gave an order to 9 of 22 that really have none. Its competing phases and elements may have used one too. Put on one zero, their energies agreed within 0.13 meV per atom in nine of ten, but about one magnetic run in fifty ended in another state."}, "notes": ["The moments are spins alone, and a site's is that within a sphere whose radius is about 0.4 of its atom's shortest bond.", "A label such as N1 counts that element's sites, in the structure's order.", "r²SCAN binds monovalent Cu in oxides too weakly against divalent Cu and the metal, by about 0.1 eV for each Cu atom in our test against measurement. So it makes Cu₂O unstable against CuO and Cu, though the real one is stable.", "Without a U, the gap in r²SCAN+rVV10 of a compound with moments on an open d shell can be several times too narrow."], "caution": "Some of these results are doubtful; see the notes after them.", "values": {"magnetic_order": "ferromagnetic", "kind_of_order_is_decided_in_this_method": false, "net_moment_μB_per_formula_unit": 1.0, "magnetisation_T": 0.028, "site_moments_μB": {"N1": 0.05, "Cu": 0.65, "O1": 0.07}, "list_of_orders": [{"order": "spins opposed in all of the Cu–Cu pairs at 4.16 Å, none at 9.44 Å and all at 11.21 Å", "energy_meV_per_magnetic_atom": -0.1}, {"order": "spins opposed in all of the Cu–Cu pairs at 4.16 Å, all at 9.44 Å and all at 11.21 Å", "energy_meV_per_magnetic_atom": -0.1}, {"order": "spins opposed in all of the Cu–Cu pairs at 4.16 Å, all at 9.44 Å and none at 11.21 Å", "energy_meV_per_magnetic_atom": -0.1}, {"order": "spins opposed in all of the Cu–Cu pairs at 4.16 Å, none at 9.44 Å and none at 11.21 Å", "energy_meV_per_magnetic_atom": -0.1}, {"order": "parallel spins", "energy_meV_per_magnetic_atom": 0}]}, "structure": {"cell": {"a": 4.156, "b": 9.444, "c": 11.215, "alpha": 75.07, "beta": 85.74, "gamma": 79.32}, "sites": [["N", "2i", 0.2695, 0.9249, 0.87], ["N", "2i", 0.4025, 0.087, 0.2915], ["H", "2i", 0.0898, 0.4841, 0.1289], ["H", "2i", 0.1431, 0.2522, 0.4478], ["H", "2i", 0.1964, 0.8251, 0.3697], ["H", "2i", 0.1379, 0.71, 0.899], ["H", "2i", 0.2014, 0.4896, 0.753], ["H", "2i", 0.2431, 0.5739, 0.3382], ["H", "2i", 0.2596, 0.5168, 0.4816], ["H", "2i", 0.3234, 0.4338, 0.9102], ["H", "2i", 0.4547, 0.3062, 0.304], ["H", "2i", 0.4814, 0.8947, 0.2163], ["Cu", "1a", 0, 0, 0], ["C", "2i", 0.0356, 0.2914, 0.8598], ["C", "2i", 0.0821, 0.1415, 0.4697], ["C", "2i", 0.114, 0.902, 0.4267], ["C", "2i", 0.1278, 0.4418, 0.8481], ["C", "2i", 0.1968, 0.0435, 0.3961], ["C", "2i", 0.2816, 0.7887, 0.8454], ["C", "2i", 0.4635, 0.9972, 0.787], ["C", "2i", 0.4829, 0.7796, 0.7453], ["O", "2i", 0.1598, 0.1876, 0.9499], ["O", "2i", 0.1571, 0.7237, 0.2146], ["O", "2i", 0.294, 0.4836, 0.4064]], "relaxed_in": "r²SCAN+rVV10", "starting_structure": "a measured one from the Crystallography Open Database"}, "ground_state": {"method": "r²SCAN+rVV10", "program": "dft", "energy_above_hull_meV_per_atom": 182}, "notes_on_the_results": {"notes": ["By their coarse meshes of k-points, the list's energies can be several meV off.", "The lowest orders that were compared lie within 1 meV per magnetic atom of each other, so in this method the crystal would order only below about 10 K, if at all, unless other pairs of spins couple more strongly.", "Its volume ends 7% smaller and its cell's a ends 12% shorter than in the measured structure from which it began. The calculation leaves out thermal and zero-point expansion.", "The magnetic order is undecided, since the lowest states are too close to rank with confidence. One of them has opposed spins and no net moment, and the values are for another.", "No state is clearly lower than this one, of those found from 13 collinear starts. The list's distances and energies, per Cu, are from rougher runs with fewer k-points, on the structure relaxed from parallel spins. With the full k-points, and relaxed only where that promised a gain, the best other state lies 0.1 meV per Cu lower. That is so slight that parallel spins are shown by convention. The list leaves out further states, from 0.0 up."]}}